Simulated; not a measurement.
{"formula": "C22H28Cd3N2O14P2", "space_group": "P-1", "property": "relaxed structure and formation energy", "method": {"name": "r²SCAN+rVV10", "program": "dft", "known_error": "On molecular and organic crystals with hydrogen in our tests, none with a Hubbard U, it put 14 formation energies 0.1 eV per atom below their measured enthalpies, and made volumes 5% too small, on average. Its competing phases and elements may have used any of our builds. Put on one zero, their energies agreed within 0.13 meV per atom in nine of ten, but about one magnetic run in fifty ended in another state."}, "notes": ["The hull is built from a list of measured and predicted phases of these elements, in the same method. Most of those were relaxed by a learned potential and then loosely by DFT, which in a few left the potential's cell as it was.", "The formation energy leaves out zero-point energy, which matters with so much hydrogen, and in our tests those of compounds rich in N–H bonds lay 0.06 to 0.19 eV per atom below their measured enthalpies.", "An organic compound can lie far above the hull and still keep, since its bonds change only over high barriers.", "The groups are judged by their atoms' distances, and leave out bonds to metals.", "A label such as H1 counts that element's sites, in the structure's order.", "The formation energy is relative to N₂ molecules, H₂ molecules, hcp Cd, graphite, black P (measured enthalpies usually start from red P or else from white P, which lies higher) and O₂ molecules.", "Our list of phases has no other structure of this formula, so none was compared.", "The gap in r²SCAN+rVV10 is typically 20 to 30% too narrow, by our tests."], "structure": {"cell": {"a": 7.693, "b": 9.166, "c": 9.537, "alpha": 104.72, "beta": 92.96, "gamma": 102.59}, "sites": [["N", "2i", 0.4189, 0.6051, 0.2276], ["H", "2i", 0.0102, 0.376, 0.8441], ["H", "2i", 0.0368, 0.573, 0.3966], ["H", "2i", 0.0933, 0.4731, 0.0761], ["H", "2i", 0.0621, 0.8839, 0.6985], ["H", "2i", 0.201, 0.3798, 0.4293], ["H", "2i", 0.2945, 0.9385, 0.5367], ["H", "2i", 0.2184, 0.3236, 0.2397], ["H", "2i", 0.2815, 0.7768, 0.3025], ["H", "2i", 0.2957, 0.7308, 0.1122], ["H", "2i", 0.3039, 0.3621, 0.7413], ["H", "2i", 0.3839, 0.1971, 0.6581], ["H", "2i", 0.3987, 0.6405, 0.4519], ["H", "2i", 0.4133, 0.5074, 0.1384], ["H", "2i", 0.5047, 0.4904, 0.3709], ["Cd", "1a", 0, 0, 0], ["Cd", "2i", 0.4463, 0.8332, 0.8379], ["C", "2i", 0.0352, 0.9345, 0.6114], ["C", "2i", 0.0564, 0.4874, 0.299], ["C", "2i", 0.0937, 0.5646, 0.1753], ["C", "2i", 0.1171, 0.6376, 0.7499], ["C", "2i", 0.1303, 0.0306, 0.4082], ["C", "2i", 0.165, 0.9644, 0.5202], ["C", "2i", 0.2152, 0.4216, 0.3319], ["C", "2i", 0.272, 0.682, 0.2042], ["C", "2i", 0.2733, 0.0712, 0.3155], ["C", "2i", 0.392, 0.5418, 0.3574], ["C", "2i", 0.3984, 0.2926, 0.7566], ["P", "2i", 0.3502, 0.2172, 0.9145], ["O", "2i", 0.1253, 0.7565, 0.8557], ["O", "2i", 0.1472, 0.1772, 0.9077], ["O", "2i", 0.233, 0.0656, 0.1827], ["O", "2i", 0.2532, 0.6166, 0.6859], ["O", "2i", 0.4336, 0.1152, 0.3727], ["O", "2i", 0.4336, 0.0785, 0.9039], ["O", "2i", 0.4499, 0.343, 0.0502]], "relaxed_in": "r²SCAN+rVV10", "before_relaxation": {"source": "a measured one from the Crystallography Open Database", "space_group": "P-1", "cell": {"a": 7.721, "b": 9.289, "c": 9.771, "alpha": 104.63, "beta": 92.46, "gamma": 103.55}, "sites": [["N", "2i", 0.4144, 0.6062, 0.2221], ["H", "2i", 0.0058, 0.3896, 0.8413], ["H", "2i", 0.036, 0.5661, 0.3785], ["H", "2i", 0.085, 0.4822, 0.0884], ["H", "2i", 0.0944, 0.9849, 0.7011], ["H", "2i", 0.1929, 0.3943, 0.4158], ["H", "2i", 0.1937, 0.8697, 0.4749], ["H", "2i", 0.2125, 0.3407, 0.2547], ["H", "2i", 0.2698, 0.7647, 0.2768], ["H", "2i", 0.2852, 0.718, 0.1141], ["H", "2i", 0.3149, 0.3444, 0.7494], ["H", "2i", 0.3887, 0.204, 0.6825], ["H", "2i", 0.3886, 0.6329, 0.4333], ["H", "2i", 0.4055, 0.5243, 0.1471], ["H", "2i", 0.4837, 0.5043, 0.371], ["Cd", "1a", 0, 0, 0], ["Cd", "2i", 0.4489, 0.8382, 0.8379], ["C", "2i", 0.0362, 0.9333, 0.6067], ["C", "2i", 0.0509, 0.4894, 0.2964], ["C", "2i", 0.0881, 0.5623, 0.1734], ["C", "2i", 0.1236, 0.6366, 0.7494], ["C", "2i", 0.1282, 0.0306, 0.4077], ["C", "2i", 0.1647, 0.9653, 0.5159], ["C", "2i", 0.2094, 0.4281, 0.3311], ["C", "2i", 0.2677, 0.6797, 0.1963], ["C", "2i", 0.2693, 0.0706, 0.313], ["C", "2i", 0.3874, 0.5484, 0.3526], ["C", "2i", 0.4018, 0.2897, 0.7648], ["P", "2i", 0.3526, 0.2161, 0.92], ["O", "2i", 0.1326, 0.756, 0.8507], ["O", "2i", 0.151, 0.1727, 0.9102], ["O", "2i", 0.2265, 0.0677, 0.186], ["O", "2i", 0.2565, 0.6167, 0.6876], ["O", "2i", 0.43, 0.1106, 0.3649], ["O", "2i", 0.4357, 0.0813, 0.9115], ["O", "2i", 0.447, 0.3412, 0.0523]]}}, "values": {"formation_energy_eV_per_atom": -0.606, "energy_above_hull_meV_per_atom": 142, "cohesive_energy_eV_per_atom": 4.77, "band_gap_eV": 3.73, "gap_is_direct": false, "least_direct_gap_eV": 3.75, "density_g_per_cm3": 2.48, "volume_Å3_per_atom": 8.88, "magnetic_order": "none", "covalent_groups_of_non_metals_per_formula_unit": {"C7H12NO5P": 2, "C8H4O4": 1}, "dimensions_of_bonding": 3, "is_polar": false, "nearest_neighbours_Å": {"N–H": 1.06, "H–C": 1.08, "C–O": 1.26, "C–C": 1.39, "P–O": 1.52, "Cd–O": 2.17}, "neighbours": {"N": "1 H at 1.06 Å and 3 C (2 at 1.49 and 1 at 1.50 Å)", "H1, H2, H3, H4, H5, H6, H7, H8, H9, H10, H11, H12 and H14": "1 C at 1.08 to 1.10 Å", "H13": "1 N at 1.06 Å, facing 1 O at 1.62 Å (N–H···O 158°)", "Cd1": "6 O (2 at 2.17, 2 at 2.30 and 2 at 2.71 Å) [CdO₆ octahedron, uneven bonds, angles 81 to 99°]", "Cd2": "7 O at 2.20 to 2.48 Å", "C1 and C6": "1 H at 1.08 to 1.09 Å and 2 C at 1.39 to 1.40 Å (C–C–C 120°)", "C2": "1 H at 1.10 Å and 3 C (1 at 1.52 and 2 at 1.53 Å)", "C3 and C7": "2 H at 1.09 Å (108° apart) and 2 C at 1.51 to 1.53 Å (C–C–C 112 to 113°)", "C4 and C9": "2 O at 1.26 to 1.27 Å (121 to 122° apart) and 1 C at 1.49 to 1.52 Å", "C5": "3 C (1 at 1.39, 1 at 1.40 and 1 at 1.49 Å)", "C8 and C10": "2 H at 1.09 Å (109° apart), 1 N at 1.49 to 1.50 Å and 1 C at 1.51 to 1.52 Å (N–C–C 110°)", "C11": "2 H at 1.09 Å (109° apart), 1 N at 1.49 Å and 1 P at 1.83 Å (N–C–P 114°)", "P": "3 O (1 at 1.52 and 2 at 1.53 Å) and 1 C at 1.83 Å", "O1 and O3": "1 C at 1.27 Å and 2 Cd at 2.30 to 2.71 Å", "O2 and O7": "1 P at 1.52 to 1.53 Å and 1 Cd at 2.17 to 2.39 Å (P–O–Cd 95 to 123°)", "O4 and O5": "1 C at 1.26 Å and 1 Cd at 2.30 to 2.37 Å (C–O–Cd 95°)", "O6": "1 P at 1.53 Å and 2 Cd at 2.20 and 2.45 Å"}, "shortest_distances_of_other_pairs_Å": {"Cd–C": 2.71, "Cd–Cd": 3.66}, "lowest_mixture_of_other_formulas": [{"formula": "NH4CdPO4·H2O", "space_group": "Pnma", "share_of_atoms": 0.394, "formation_energy_eV_per_atom": -1.342, "structure_is_from": "the Materials Project"}, {"formula": "C", "share_of_atoms": 0.275}, {"formula": "CH4", "space_group": "I-43m", "share_of_atoms": 0.176, "formation_energy_eV_per_atom": -0.258, "structure_is_from": "the Materials Project"}, {"formula": "H2O", "space_group": "R-3", "share_of_atoms": 0.085, "formation_energy_eV_per_atom": -1.067, "structure_is_from": "the Materials Project"}, {"formula": "Cd(OH)2", "space_group": "Cm", "share_of_atoms": 0.07, "formation_energy_eV_per_atom": -1.19, "structure_is_from": "the Materials Project"}], "energy_above_that_mixture_meV_per_atom": 142}, "measured": ["The calculation began from the structure of COD 7015478 (Tong et al., Dalton transactions, 2011, doi:10.1039/c0dt01649g)."], "notes_on_the_results": {"notes": ["DFT reaches this structure both by itself and after a learned potential has taken the relaxation's first steps. No distortion of lower symmetry was looked for, except any that an order of spins or orbitals brings, so the crystal may be unstable against one.", "Through its 6 O, Cd1 shares corners with 4 Cd (Cd–O–Cd 112 to 126°) and 2 P. Through its 7 O, Cd2 shares edges with 1 Cd and 1 P, and corners with 2 Cd and 1 P. Through its 3 O, P shares an edge with 1 Cd, and corners with 2 Cd. That count leaves out N and C.", "No moments survive from a start with parallel spins.", "The band gap is indirect, from a point near k = (−0.27, 0.36, 0.3) to Γ. The least direct gap lies at the zone-boundary point k = (0, 0.5, 0). Here k is in the reciprocal axes of the conventional cell."]}, "run_times": {"relaxation_and_ground_state": ["The learned potential PET-MAD, first guess at the structure, which DFT may not use (71 atoms): 44 s on 4 vCPUs (AMD EPYC).", "r²SCAN+rVV10 single point, 3 runs (71 atoms): from 40 s (18 k-points, spin-polarised) to 45 s (72 k-points) on 16 vCPUs (Intel Xeon), summing to 2.2 min.", "r²SCAN+rVV10 relaxation, 2 runs (71 atoms): 43 s (12 k-points, 12 steps) and 51 s (18 k-points, 11 steps) on 16 vCPUs (Intel Xeon).", "r²SCAN+rVV10 single point with band energies, 3 runs (71 atoms, 18 k-points): from 26 s (bands at 15 k-points) to 66 s (bands at 79 k-points) on 16 vCPUs (Intel Xeon), summing to 2.0 min.", "Together these used 95 vCPU-minutes."]}}